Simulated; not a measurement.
{"formula": "ScIr4Ga3", "space_group": "P4/mmm", "property": "relaxed structure and formation energy", "method": {"name": "r²SCAN", "program": "our DFT code", "known_error": "On alloys and other crystals with few anions or none in our tests, it missed measured formation enthalpies by 0.05 eV per atom and volumes by 1.5% on average. Its competing phases and elements may have used one too. Put on one zero, their energies agreed within 0.13 meV per atom in nine of ten, but about one magnetic run in fifty ended in another state."}, "notes": ["A learned potential took the relaxation's first steps, and DFT finished it. No distortion of lower symmetry was looked for, except any that an order of spins or orbitals brings, so the crystal may be unstable against one.", "The values with spin–orbit coupling rest on a further run, with no atom moved. All the others leave it out. In our tests on six compounds, our DFT code and VASP differed by 0.01 eV per atom on average in the coupling's effect on the formation energy.", "The hull is built from a list of measured and predicted phases of these elements, in the same method. Most of those were relaxed by a learned potential and then loosely by DFT, which in a few left the potential's cell as it was.", "In our tests the cohesive energies of 22 transition metals missed by 0.4 eV per atom on average, and a compound carries its elements' errors in proportion.", "The states at the Fermi level are averaged over about 0.1 eV.", "A label such as Ga1 counts that element's sites, in the structure's order.", "The formation energy is relative to hcp Sc (ferromagnetic in r²SCAN, unlike the real metal; the moments lower it by about 40 meV per atom), fcc Ir and α-Ga.", "Our list of phases has no other structure of this formula, so none was compared."], "values": {"formation_energy_eV_per_atom": -0.676, "energy_above_hull_meV_per_atom": 0, "cohesive_energy_eV_per_atom": 5.81, "band_gap_eV": 0.0, "states_at_fermi_level_per_eV_per_atom": 0.22, "unenhanced_sommerfeld_coefficient_mJ_per_K2_per_mol_of_atoms": 0.52, "density_g_per_cm3": 14.71, "volume_Å3_per_atom": 14.44, "magnetic_order": "none", "formation_energy_with_spin_orbit_eV_per_atom": -0.648, "band_gap_with_spin_orbit_eV": 0.0, "states_at_fermi_level_with_spin_orbit_per_eV_per_atom": 0.23, "dimensions_of_bonding": 3, "is_polar": false, "nearest_neighbours_Å": {"Ir–Ga": 2.6, "Sc–Ir": 2.72}, "neighbours": {"Sc": "8 Ir at 2.72 Å and 4 Ga at 2.99 Å", "Ir": "6 Ga (4 at 2.60 and 2 at 2.72 Å), 2 Sc at 2.72 Å and 5 Ir (4 at 2.99 and 1 at 3.04 Å)", "Ga1": "8 Ir at 2.60 Å and 4 Ga at 2.99 Å", "Ga2": "8 Ir at 2.72 Å and 4 Sc at 2.99 Å", "Ga3": "8 Ir at 2.60 Å and 4 Ga at 2.99 Å"}, "lowest_mixture_of_other_formulas": [{"formula": "ScIr6Ga5", "space_group": "Immm", "share_of_atoms": 0.75, "formation_energy_eV_per_atom": -0.594, "structure_is_by_analogy": true}, {"formula": "ScIr2Ga", "space_group": "Fm-3m", "share_of_atoms": 0.25, "formation_energy_eV_per_atom": -0.872, "structure_is_from": "the Materials Project"}], "energy_above_that_mixture_meV_per_atom": -12}, "structure": {"cell": {"a": 4.228, "c": 6.463}, "sites": [["Sc", "1a", 0, 0, 0], ["Ir", "4i", 0, 0.5, 0.2645], ["Ga", "1b", 0, 0, 0.5], ["Ga", "1c", 0.5, 0.5, 0], ["Ga", "1d", 0.5, 0.5, 0.5]], "relaxed_in": "r²SCAN", "before_relaxation": {"source": "a calculated one from the Alexandria database", "space_group": "P4/mmm", "cell": {"a": 4.251, "c": 6.58}, "sites": [["Sc", "1a", 0, 0, 0], ["Ir", "4i", 0, 0.5, 0.2646], ["Ga", "1b", 0, 0, 0.5], ["Ga", "1c", 0.5, 0.5, 0], ["Ga", "1d", 0.5, 0.5, 0.5]]}}, "notes_on_the_results": {"notes": ["The relaxed crystal is itself among the listed phases, one from Alexandria.", "No lower state came from starting with parallel spins.", "Its electrons could fill whole bands, but these overlap the next by at least 1.09 eV."]}, "run_times": {"relaxation_and_ground_state": ["The learned potential PET-MAD, first guess at the structure, which DFT may not use (8 atoms): 12 s on 4 vCPUs (AMD EPYC).", "Our DFT code, r²SCAN single point, 5 runs (8 atoms): from 8 s (256 k-points, light settings) to 13 s (720 k-points) on 4 vCPUs (AMD EPYC), summing to 54 s.", "Our DFT code, r²SCAN relaxation (8 atoms, 288 k-points, 5 steps): 14 s on 4 vCPUs (AMD EPYC).", "Our DFT code, r²SCAN relaxation (8 atoms, 720 k-points, 7 steps): 18 s on 16 vCPUs (AMD EPYC).", "Our DFT code, r²SCAN single point with band energies (8 atoms, 384 k-points, bands at 186 k-points): 22 s on 4 vCPUs (AMD EPYC).", "Our DFT code, r²SCAN single point with density of states (8 atoms, 245 k-points, 1,960-point k-mesh for the density of states): 14 s on 4 vCPUs (AMD EPYC).", "Our DFT code, r²SCAN+SOC single point with density of states (8 atoms, 245 k-points, 1,960-point k-mesh for the density of states): 19 s on 16 vCPUs (AMD EPYC).", "Together these used 18 vCPU-minutes."]}}